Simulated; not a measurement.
{"formula": "Cu3NiSe4", "space_group": "P-43m", "property": "plasma frequency and Fermi velocity", "method": {"name": "r²SCAN", "program": "The DFT code and BoltzTraP2 26.3.1", "known_error": "In our tests on 28 metals, its plasma frequencies missed the measured ones by 13% in the median and were mostly too high, most of all in the magnets Fe and FeSn, at 1.7 and 2.6 times the measured."}, "notes": ["BoltzTraP2 interpolated the bands from 441 irreducible k-points. The sums over the Fermi surface are at 300 K, without spin–orbit coupling, averaged over magnetic domains. The plasma frequency is Drude's, unscreened. All electrons are taken to have one mean free path λ, which isn't calculated. Correlations that make electrons heavier are left out.", "These are the figures of the magnetic order that is given, and can change much with that order.", "The remaining notes are on the crystal's structure and ground state.", "Without a U, r²SCAN can turn an insulating sulfide or selenide with moments into a metal, as r²SCAN did GaV₄S₈ in our tests, though most such metals had no gap in HSE06 either.", "r²SCAN can give a metal moments that are too large, or that the real one lacks, and can choose the wrong order."], "caution": "The crystal's structure or ground state is in some doubt; see the notes after the results.", "structure": {"cell": {"a": 5.42}, "sites": [["Cu", "3c", 0, 0.5, 0.5], ["Ni", "1a", 0, 0, 0], ["Se", "4e", 0.2444, 0.2444, 0.2444]], "relaxed_in": "r²SCAN", "starting_structure": "a calculated one from the Alexandria database"}, "values": {"plasma_frequency_eV": 2.95, "rms_fermi_velocity_1e5_m_per_s": 2.84, "resistivity_times_mean_free_path_1e-16_ohm_m2": 17.6}, "ground_state": {"method": "r²SCAN", "program": "dft", "energy_above_hull_meV_per_atom": 47, "magnetic_order": "antiferromagnetic"}, "notes_on_the_results": {"notes": ["On their own k-mesh, these sums have 0.82 states per eV and atom at the Fermi level.", "The remaining notes are on the crystal's structure and ground state.", "In its magnetic order, a distortion strains the crystal by up to 1.1%, which is averaged out in the structure that is given."]}, "run_times": {"this_property": ["r²SCAN single point with band energies, 8 runs (16 atoms, 432 k-points, spin-polarised): from 56 s (bands at 36 k-points) to 3.4 min (bands at 320 k-points) on 16 vCPUs (AMD EPYC), summing to 15 min.", "BoltzTraP2, band interpolation and Boltzmann transport, 4 runs (16 atoms, 26 bands): from 4 s (80 irreducible k-points) to 8 s (441 irreducible k-points) on 4 vCPUs (Intel Xeon), summing to 24 s.", "Together these used 4.1 vCPU-hours."]}}